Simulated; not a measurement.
{"film": "amorphous Ga–Zn oxide (Ga:Zn = 1:5)", "defect": "one added H", "method": "Plane-wave PAW DFT in VASP 6.6.1, with the potentials In_d, Ga_d_GW, Zn, O and H, at 450 eV, in a periodic amorphous cell of about 72 metal atoms, made self-consistent at the one k-point (¼, ¼, ¼). Each run begins with a rough one in PBEsol, which in a charged cell gives a BRMIX warning, as it starts from neutral atoms. Every run is a single point at a structure that r²SCAN relaxed in our DFT code, in a cell that a learned potential had quenched. A defect's structure is a minimum from a search about one site. It needn't be the lowest there, nor its charge the stable one. The cell has one defect for about 100 O, and a uniform background cancels any charge. Its O are matched to the perfect film's by the least movement, which also names any vacant site, and a distance from the defect is from the nearest of that site and its H. r²SCAN and LAK are meta-GGAs, and HSE06 is a screened hybrid. A shift is a core electron's binding energy, as XPS sees it, less its element's mean in the perfect cell. An initial-state shift has no hole, and is that of the depth of r²SCAN's 1s level, for the metals too. A shift with the hole comes from the cost in total energy of taking an electron from one atom's O 1s, In 3d, Ga 2p or Zn 2p shell and out of the cell, while the valence electrons relax, without spin, and the atoms and the other core electrons are held. That cost less the 1s level's depth is set against its mean over eight O, or two atoms of that metal, drawn at random from the perfect cell, and the difference is added to the initial-state shift. A defect's cell is aligned with the perfect one on the levels of the half of the atoms that lie furthest from the defect. The atoms described are any hydroxyl's O, the nearest metal to any H on metal and, where electrons are trapped, the nearby metal or pair of metals whose spheres gain most s electrons in r²SCAN. Beside an H, those must also match the metals that hold the electrons in our DFT code. If that leaves no O or no metal, the most changed one is added, which is that within 4 Å whose 1s level the defect moves most, up or down. In, Ga and Zn count as bonded to O within 2.65, 2.35 and 2.5 Å, and to H within 2.45, 2.2 and 2.25, and H to O within 1.3.", "film's_making": "The film is modelled by 7 cubic, periodic and stoichiometric cells of 150 atoms, with no surface and no hydrogen of their own. A learned potential cooled each from a melt, at 30 K/ps from 1,900 to 700 K, at no pressure. Most compositions were cooled more slowly, but those like this one then tend to crystallise. 1 more of this film's cells was dropped for beginning to crystallise. r²SCAN relaxed the cells to zero pressure, though a cube keeps a shear stress of about 1 GPa, and aged them: it put a vacancy (neutral, and +2) or a proton at each O, or a hydride beside each metal atom, relaxed, undid that and relaxed again, and kept any form that was over 0.04 eV lower with no O–O or metal–metal bond. A wider search can still find lower ones. A sputtered or ALD film isn't made so, and its structure may differ.", "known_errors": "An initial-state shift can have the wrong sign beside a defect: in our first 450 or so defects, r²SCAN's hole added 0.4 to 1.0 eV at a hydroxyl, and took 0.3 to 1.0 eV from a metal with trapped electrons, 0.2 ± 0.1 from a hydride's metal and 0.1 ± 0.2 from an O beside a vacancy. Beside a charged defect that was alone, with no free carriers, the shifts would be roughly 0.2 eV higher for each positive charge and lower for each negative one, which can be 100% of them, and that isn't added. The few drawn atoms leave the zero of the shifts with a hole unsure by about 0.04 eV, or 8% of a shift of 0.5 eV. In five defects' cells, a cutoff of 600 eV or four k-points moved r²SCAN's shifts by at most 0.01 eV, or 2% of their mean size. Between gases, such shifts were within about 5% of those of PySCF with all electrons, though each metal had only two or three gases. No larger cell was tried, and no second code has repeated a film.", "lab_check": "Against hydroxyls' measured O 1s shifts in eight crystalline hydroxides and oxyhydroxides, r²SCAN's were 14% (0.16 eV) off on average, mostly too small, which passes our bar of 25%. LAK's and HSE06's were 12% off. In amorphous InGaZnO₄, ZnGa₂O₄ and ZnAl₂O₄, seven separations of O 1s from a metal's line, less the same in that metal's own oxide, were 92% (0.23 eV) off in r²SCAN, which misses that bar, though the sources themselves scatter by 0.1 to 0.3 eV. The shifts of metal–metal bonds in GaSe and InSe had the right sign and were 33% too small, but are too few for a test. No shift at a vacancy or a hydride was checked.", "series": "XPS shifts: added H atoms in amorphous Ga–Zn oxide (Ga:Zn = 1:5)", "cell": {"name": "cell 4, site 141", "atoms_with_no_defect": "Ga12 Zn60 O78", "side_Å": 12.46, "film's_density_g/cm³": 5.27}, "charge": "+1", "hydrogen_is": "a hydroxyl", "atoms_within_4_Å_of_the_defect_or_described_below,_by_their_numbers_in_this_cell,_xyz_in_Å": "H 150: 0.00 0.00 0.00; O 86: -0.25 -0.59 -0.76; O 141: 0.45 1.18 1.08; Zn 47: 1.19 -0.30 -2.14; Ga 3: -0.59 2.45 0.24; Zn 71: -0.76 -2.41 -0.30; Zn 67: -0.52 -0.13 2.54; Zn 51: -1.60 0.25 -2.12; O 140: -1.74 1.84 -1.02; O 90: -2.08 0.60 1.82; O 79: 0.91 -3.05 0.79; O 75: 2.55 -1.50 -1.59; Zn 60: 1.80 1.82 2.26; O 148: 1.60 1.51 -2.79; O 72: -0.26 -0.42 -3.52; Zn 64: 2.77 -2.55 0.12; O 147: 1.00 0.30 3.67; O 88: -1.66 -2.82 -2.08; O 120: -2.19 -3.09 0.85; O 89: 0.32 3.76 -0.96", "atoms": [{"line": "O 1s of atom 86", "is": "a hydroxyl's O", "neighbours_(and_how_many_O_each_metal_has)": "Zn at 1.94 Å (4 O), Zn at 2.01 Å (4 O), Zn at 2.10 Å (4 O); H at 0.994 Å", "from_the_defect_Å": 0.99, "in_the_perfect_film": "Zn at 1.91 Å (4 O), Zn at 1.98 Å (4 O), Zn at 1.98 Å (4 O), Zn at 2.04 Å (4 O)", "moved_from_there_Å": 0.28, "initial-state_shift_in_r²SCAN_eV": 0.42, "of_which_the_change_from_the_perfect_film_eV": 0.67, "shift_with_the_hole_eV": {"r²SCAN": 1.08, "LAK": 1.17, "HSE06": 1.08}}, {"line": "Zn 2p of atom 67", "is": "the most changed metal within 4 Å", "neighbours": "O at 1.86, 1.94, 2.19 and 2.26 Å; nearest metal Zn at 2.84 Å", "from_the_defect_Å": 2.59, "in_the_perfect_film": "O at 1.90, 1.92, 1.98 and 2.34 Å; nearest metal Ga at 2.99 Å", "moved_from_there_Å": 1.19, "initial-state_shift_in_r²SCAN_eV": 0.69, "of_which_the_change_from_the_perfect_film_eV": 0.73, "shift_with_the_hole_eV": {"r²SCAN": 0.75, "LAK": 0.8, "HSE06": 0.77}}], "other_atoms_within_4_Å": {"columns": "the atom (and its neighbours), its distance from the defect in Å, its initial-state shift in r²SCAN, and the change in that from the perfect film, in eV", "rows": ["O 141 (GaZn2) 1.67 -0.29 0.12", "Zn 47 (4 O) 2.46 -0.05 0.22", "Ga 3 (4 O) 2.53 0.12 0.11", "Zn 71 (4 O) 2.55 0.06 0.21", "Zn 51 (4 O) 2.67 -0.29 0.02", "O 140 (GaZn2) 2.73 -0.53 -0.12", "O 90 (GaZn2) 2.83 -0.25 0.22", "O 79 (Zn4) 3.27 0.27 0.08", "O 75 (GaZn3) 3.36 0.27 0.05", "Zn 60 (4 O) 3.41 0.48 0.03", "O 148 (GaZn3, was GaZn2) 3.55 0.01 0.23", "O 72 (Zn4) 3.55 -0.08 0.12", "Zn 64 (4 O) 3.77 0.28 -0.01", "O 147 (GaZn3) 3.81 0.54 0.30", "O 88 (Zn4) 3.87 -0.39 0.03", "O 120 (Zn4) 3.88 0.00 0.11", "O 89 (Ga2Zn2) 3.90 0.94 0.03"]}, "initial-state_shifts_in_r²SCAN_of_the_cell's_77_O_other_than_a_hydroxyl's": {"mean_change_from_the_perfect_film_of_the_11_within_4_Å_eV": 0.11, "greatest_eV": {"here": 0.94, "at_the_same_sites_in_the_perfect_film": 0.91}, "number_over_+0.8_eV": {"here": 1, "at_the_same_sites_in_the_perfect_film": 1}}, "rough_addition_to_the_shifts_beside_the_defect_if_it_were_alone,_with_no_background_or_free_carriers,_as_a_point_charge_in_the_film's_calculated_static_permittivity_eV": 0.24, "mean_seconds_for_one_hole_on_16_vCPUs,_with_the_last_two_starting_from_r²SCAN's_orbitals": {"the start in PBEsol": 173, "r²SCAN": 245, "LAK": 318, "HSE06": 2129}, "run_times": ["r²SCAN ground state, with core levels and field gradients, in VASP, 2 runs (150 to 151 atoms): 371 to 489 s each on 16 vCPUs (AMD EPYC).", "single points with a core hole in r²SCAN, then LAK, then HSE06, in VASP, 2 runs (151 atoms): 2,469 to 3,266 s each on 16 vCPUs (AMD EPYC).", "LAK ground state, with core levels and field gradients, in VASP (151 atoms): 548 s on 16 vCPUs (AMD EPYC).", "HSE06 ground state, with core levels and field gradients, in VASP (151 atoms): 2,332 s on 16 vCPUs (AMD EPYC)."]}